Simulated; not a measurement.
{"title": "H* + H* → H₂(g), at two top atoms that face each other across a trough (Al–H and N–H) on AlN(10-10)", "sort": "recombinative desorption", "process": "epitaxy on AlN from the vapour, or its doping, pretreatment or contamination", "equation": "H* + H* → H₂(g)", "surface": "AlN(10-10): the unreconstructed m-plane. It is clean but for the reacting site. The site is two top atoms that face each other across a trough (Al and N), which each bear H. In the equation, * marks a group on the surface.", "series": [{"series": "recombinative desorption, as the site changes (reaction: H* + H* → H₂(g); crystal: AlN; face: (10-10); cover of the other sites: none)", "what_changes": "the site", "here": "at two top atoms that face each other across a trough (Al–H and N–H)"}, {"series": "recombinative desorption, as the crystal changes (reaction: H* + H* → H₂(g); face: (10-10); cover of the other sites: none; site: two top atoms that face each other across a trough)", "what_changes": "the crystal", "here": "AlN, at two top atoms that face each other across a trough (Al–H and N–H)"}, {"series": "recombinative desorption, as the reaction changes (crystal: AlN; face: (10-10); cover of the other sites: none; site: two top atoms that face each other across a trough)", "what_changes": "the reaction", "here": "H* + H* → H₂(g), at two top atoms that face each other across a trough (Al–H and N–H)"}], "method": {"slab": "The slab has 6 atomic layers, and was built at the bulk's r²SCAN+rVV10 lattice constants. Its lowest two layers are held, as is the underside's ending of H. The top's reconstruction and cover were chosen, and weren't tested against others. For this record DFT relaxed all but the 48 held atoms of the slab's 114 (Al₄₈N₄₈H₁₈), in a periodic cell of 12.42 by 9.95 Å at 90° (1.23 nm²) that is 22.5 Å high.", "dft": "Plane-wave PAW DFT in our DFT code, with a cutoff of 510 eV (around which the plane waves fade out), a 2×2 mesh of k-points shifted from Γ by 0.5 and 0.5 of a step, Gaussian smearing of 0.02 eV and a dipole correction. Each gas is one molecule in a box, at the same cutoff. Structures were converged on r²SCAN+rVV10's own forces, to 0.03 eV/Å unless a doubt says otherwise, by our optimiser, in which a learned potential only chooses the next point. Each energy is then a single point with a search for lower electronic states, magnetic ones included. The values in HSE06-D3(BJ), rev-vdW-DF2, RPBE and ωB97M-V are such single points on r²SCAN+rVV10's structures, and not those methods' own minima or saddles. RPBE has no dispersion term, so can put a state that dispersion binds, as it does a large adsorbed molecule, far too high.", "search": "Paths were searched with the potential PET-MAD (PET-MAD-S 1.6, learned from r²SCAN without spin), with D3(BJ) added. From 1 choice of reacting atoms it relaxed 95 poses with the bonds half made, tried to climb from 1 of them to saddles, and drove the bonds from 10 other starts, and found 11 paths, repeats included. One of the lowest paths was then tried in DFT. Each saddle has a negative curvature in DFT, and was followed down on both sides. A lower path, or another reaction altogether, may exist.", "zero_point_terms": "They are harmonic, from the vibrations of 10 atoms at and around the reacting bonds, with all the others held. Each is for r²SCAN+rVV10's own states, and needn't suit a method whose value is between others.", "warnings": "The optimiser's points go through the program's interface for dynamics, which can warn of a trajectory's energy whenever the search jumps to an unrelated structure. A real change of electronic state at a given structure shows against its single point, and is then listed as a doubt."}, "known_errors": ["This sort of step missed our check against measurements. Against 6 measured barriers to the desorption of H₂ from Si, Ge and diamond, and of HCl and HBr from Ge, with zero-point terms added and the lowest of our mechanisms for each, r²SCAN+rVV10 was off by 0.33 eV on average (15% of their mean size), and too high in 4. On the same structures the error was 0.34 eV (15%) in HSE06-D3(BJ), 0.43 eV (19%) in rev-vdW-DF2, 0.49 eV (21%) in RPBE. Of 8 differences over 0.3 eV between those cases, r²SCAN+rVV10 had the right sign in 8, and was off by 0.63 eV (39%) on average. Most of the references rest on desorption peaks with an assumed prefactor, and are uncertain by about 15%. The largest misses, on diamond, are each for one mechanism. ", "In 94 random steps of this kind, a second search with two to four times the tries found a path more than 0.1 eV lower, or one with no barrier, in 6, where barriers averaged 1.0 eV. Six slower ones hadn't ended, and neither search can find a mechanism that wasn't among its routes.", "On our structures, mostly of non-metals, VASP's single points repeated 133 of r²SCAN+rVV10's barriers to 0.008 eV on average (1% of their mean size), and 159 reaction energies to 0.012 eV (1%). A finer k-mesh moved such values by under 0.01 eV on average (under 1%), and by 0.17 eV at most.", "Energies are electronic ones, extrapolated to no smearing, with no zero-point, thermal or entropy terms and no spin–orbit coupling. They hold for this slab and coverage, and the slab's size wasn't varied for this case."], "reacting_bonds": {"site_and_mechanism": "the two groups join and leave", "bonds_to_form": ["H113–H114"], "bonds_to_break": ["Al2–H113", "N14–H114"]}, "outcome": "One saddle was found on the path. The path's largest rise is from the surface before the step to the products apart.", "values": [{"quantity": "barrier", "definition": "The energy of the saddle less that of the surface before the step.", "eV": {"r²SCAN+rVV10": 1.13, "HSE06-D3(BJ)": 1.18, "rev-vdW-DF2": 1.07, "RPBE": 1.11, "ωB97M-V": 1.27}, "agreement": "The slab's 4 methods with dispersion span 0.20 eV, or 18% of r²SCAN+rVV10's value.", "zero_point_term_to_add_eV": {"r²SCAN+rVV10": -0.07}}, {"quantity": "reverse barrier", "definition": "The energy of the saddle less that of the path's end.", "eV": {"r²SCAN+rVV10": 0.02, "HSE06-D3(BJ)": 0.03, "rev-vdW-DF2": 0.02, "RPBE": 0.05, "ωB97M-V": 0.12}, "agreement": "The slab's 4 methods with dispersion span 0.10 eV.", "zero_point_term_to_add_eV": {"r²SCAN+rVV10": -0.01}}, {"quantity": "largest rise", "definition": "Each method's own largest rise from one state to a later one, between the reactants and the products, among the states that it calculated. In r²SCAN+rVV10 it's from the surface before the step to the products apart.", "eV": {"r²SCAN+rVV10": 1.38, "HSE06-D3(BJ)": 1.47, "rev-vdW-DF2": 1.26, "RPBE": 1.11, "ωB97M-V": 1.41}, "agreement": "The slab's 4 methods with dispersion span 0.21 eV, or 15% of r²SCAN+rVV10's value.", "zero_point_term_to_add_eV": {"r²SCAN+rVV10": -0.2}}, {"quantity": "reaction energy", "definition": "The energy of the products apart less that of the surface before the step. It's negative where the step releases energy. The surface after is the lowest of 2 relaxed forms.", "eV": {"r²SCAN+rVV10": 1.38, "HSE06-D3(BJ)": 1.47, "rev-vdW-DF2": 1.26, "RPBE": 1.11, "ωB97M-V": 1.41}, "agreement": "The slab's 4 methods with dispersion agree on the sign, and span 0.21 eV, or 15% of r²SCAN+rVV10's value. RPBE, without dispersion, has the same sign as r²SCAN+rVV10.", "zero_point_term_to_add_eV": {"r²SCAN+rVV10": -0.2}}, {"quantity": "reaction energy before anything leaves", "definition": "The energy of the path's end less that of the surface before the step.", "eV": {"r²SCAN+rVV10": 1.1, "HSE06-D3(BJ)": 1.15, "rev-vdW-DF2": 1.04, "RPBE": 1.05, "ωB97M-V": 1.15}, "agreement": "The slab's 4 methods with dispersion agree on the sign, and span 0.11 eV, or 10% of r²SCAN+rVV10's value. RPBE, without dispersion, has the same sign as r²SCAN+rVV10.", "zero_point_term_to_add_eV": {"r²SCAN+rVV10": -0.07}}, {"quantity": "desorption energy of what leaves", "definition": "The energy of the products apart less that of the path's end. It includes the surface's relaxation afterwards, and no barrier to it was searched for.", "eV": {"r²SCAN+rVV10": 0.28, "HSE06-D3(BJ)": 0.31, "rev-vdW-DF2": 0.21, "RPBE": 0.05, "ωB97M-V": 0.26}, "agreement": "The slab's 4 methods with dispersion agree on the sign, and span 0.10 eV, or 36% of r²SCAN+rVV10's value. RPBE, without dispersion, has the same sign as r²SCAN+rVV10.", "zero_point_term_to_add_eV": {"r²SCAN+rVV10": -0.13}}], "rate_constants": {"about": "log₁₀ of rates in s⁻¹ over one saddle at one site, by harmonic transition-state theory. Each takes its method's energies, and r²SCAN+rVV10's quantum vibrations of the atoms that the zero-point terms cover, with those under 50 cm⁻¹ raised to that. The spread is that of the methods with dispersion. It isn't the whole error, since tunnelling, other paths, anharmonic motion and the other atoms' entropy are left out. None is given where a barrier is too low for the theory, or from a molecule that the method binds by under 3kT. They haven't been checked against measurements, and aren't rates of growth or etching.", "tables": [{"of": "From the surface before the step over the saddle. The products lie above this saddle, so the whole step can be far slower.", "rates": [{"celsius": 1100, "log10_per_second": {"r²SCAN+rVV10": 9.1, "HSE06-D3(BJ)": 8.8, "rev-vdW-DF2": 9.3, "RPBE": 9.1, "ωB97M-V": 8.5}, "spread_in_decades": 0.8}, {"celsius": 1350, "log10_per_second": {"r²SCAN+rVV10": 9.7, "HSE06-D3(BJ)": 9.5, "rev-vdW-DF2": 9.9, "RPBE": 9.7, "ωB97M-V": 9.2}, "spread_in_decades": 0.7}, {"celsius": 1600, "log10_per_second": {"r²SCAN+rVV10": 10.1, "HSE06-D3(BJ)": 10.0, "rev-vdW-DF2": 10.3, "RPBE": 10.2, "ωB97M-V": 9.7}, "spread_in_decades": 0.6}]}]}, "states": {"about": "All of these are r²SCAN+rVV10's, unless a key names another method. An atom's number is its place in the cell, and a bonded neighbour is any atom within about 1.3 times the sum of the covalent radii, which at a saddle can be a mere contact. Energies count from the surface before the step, with any arriving gas far away. An imaginary wavenumber is from DFT's curvature along a direction that the optimiser's model gave, so its size is a lower limit. Stiff vibrations are the harmonic ones above 1300 cm⁻¹, of the atoms around the reacting bonds alone. A slab's gap and edges are those of the whole thin slab at its k-points, surface states and underside included, so they aren't the material's own. Those points omit Γ, so they can overstate even the slab's gap, and serve only to compare states. Where a molecule has no bound empty level, its LUMO is a state of its box. The dipole is the whole cell's, and is positive where its positive end is on top.", "in_order": [{"state": "the surface before the step", "is": "a minimum", "energy_eV": 0.0, "lengths_Å": {"H113–H114": 2.29, "Al2–H113": 1.62, "N14–H114": 1.02}, "stiff_vibrations_per_cm": [1775, 3423], "bonded_neighbours_Å": {"Al2": "H113 1.62, N6 1.83, N23 1.95, N22 1.95", "N14": "H114 1.02, Al10 1.85, Al19 1.93, Al18 1.93", "H113": "Al2 1.62", "H114": "N14 1.02"}, "bader_charges_e": {"Al2": 2.45, "N14": -2.07, "H113": -0.78, "H114": 0.4}, "gap_eV": {"r²SCAN+rVV10": 2.79, "HSE06-D3(BJ)": 3.5}, "band_edges_from_the_vacuum_eV": {"r²SCAN+rVV10": {"highest_filled": -5.47, "lowest_empty": -2.68}, "HSE06-D3(BJ)": {"highest_filled": -5.94, "lowest_empty": -2.43}}, "dipole_e_Å": 0.88}, {"state": "the path's start", "is": "a minimum", "energy_eV": 0.0, "lengths_Å": {"H113–H114": 2.3, "Al2–H113": 1.62, "N14–H114": 1.02}}, {"state": "the saddle", "is": "a saddle", "energy_eV": 1.13, "lengths_Å": {"H113–H114": 0.84, "Al2–H113": 1.9, "N14–H114": 1.73}, "angles_deg": {"Al2–H113–H114": 95, "N14–H114–H113": 170}, "imaginary_wavenumber_per_cm": 301, "stiff_vibrations_per_cm": [1315, 2815], "bonded_neighbours_Å": {"Al2": "N6 1.78, N22 1.86, N23 1.86, H113 1.90", "N14": "Al10 1.78, Al19 1.86, Al18 1.86", "H113": "H114 0.84, Al2 1.90", "H114": "H113 0.84"}, "bader_charges_e": {"Al2": 2.46, "N14": -2.34, "H113": -0.37, "H114": 0.24}, "gap_eV": {"r²SCAN+rVV10": 3.3, "HSE06-D3(BJ)": 4.04}, "dipole_e_Å": 1.02}, {"state": "the path's end", "is": "a minimum", "energy_eV": 1.1, "lengths_Å": {"H113–H114": 0.77, "Al2–H113": 2.06, "N14–H114": 2.28}, "stiff_vibrations_per_cm": [3878], "bonded_neighbours_Å": {"Al2": "N6 1.77, N22 1.85, N23 1.85", "N14": "Al10 1.77, Al18 1.84, Al19 1.84", "H113": "H114 0.77", "H114": "H113 0.77"}, "bader_charges_e": {"Al2": 2.47, "N14": -2.4, "H113": -0.14, "H114": 0.09}, "gap_eV": {"r²SCAN+rVV10": 3.41, "HSE06-D3(BJ)": 4.15}, "dipole_e_Å": 1.08}, {"state": "the surface after the step", "is": "a minimum", "bonded_neighbours_Å": {"Al2": "N6 1.76, N22 1.84, N23 1.84", "N14": "Al10 1.76, Al18 1.83, Al19 1.83"}, "bader_charges_e": {"Al2": 2.43, "N14": -2.42}, "gap_eV": {"r²SCAN+rVV10": 3.45, "HSE06-D3(BJ)": 4.18}, "band_edges_from_the_vacuum_eV": {"r²SCAN+rVV10": {"highest_filled": -5.82, "lowest_empty": -2.37}, "HSE06-D3(BJ)": {"highest_filled": -6.3, "lowest_empty": -2.12}}, "dipole_e_Å": 0.98}, {"state": "the leaving gas", "is": "a molecule of H₂", "lengths_Å": {"H113–H114": 0.74}, "stiff_vibrations_per_cm": [4432], "bonded_neighbours_Å": {"H113": "H114 0.74", "H114": "H113 0.74"}, "bader_charges_e": {"H113": 0.0, "H114": 0.0}, "homo_lumo_gap_eV": {"r²SCAN+rVV10": 10.91, "HSE06-D3(BJ)": 11.49}}]}, "structures": {"about": "Positions in Å of the reacting groups and the atoms that hold them, with the vacuum along +z. The slab is periodic in its plane, so two bonded atoms may be printed a cell apart. The minima and saddles are r²SCAN+rVV10's.", "the path's start": "Al2 4.66 2.59 13.87; N6 4.66 4.41 13.71; Al10 4.66 -2.54 13.52; N14 4.66 -0.71 13.76; Al18 3.06 -0.01 12.93; Al19 6.25 -0.01 12.93; N22 3.13 1.87 12.89; N23 6.18 1.87 12.89; H113 4.65 1.88 15.32; H114 4.66 -0.34 14.71", "the saddle": "Al2 4.66 2.54 13.65; N6 4.66 4.32 13.74; Al10 4.66 -2.37 13.53; N14 4.66 -0.60 13.75; Al18 3.08 -0.04 12.93; Al19 6.23 -0.04 12.93; N22 3.11 1.85 12.87; N23 6.21 1.85 12.87; H113 4.66 1.50 15.23; H114 4.66 0.76 14.83", "the path's end": "Al2 4.66 2.57 13.59; N6 4.66 4.34 13.73; Al10 4.66 -2.37 13.53; N14 4.66 -0.62 13.74; Al18 3.10 -0.05 12.95; Al19 6.21 -0.05 12.95; N22 3.11 1.85 12.88; N23 6.20 1.85 12.88; H113 4.66 1.85 15.52; H114 4.66 1.15 15.18"}, "run_times": ["relaxations with the learned potential PET-MAD and D3(BJ) (114 atoms): 32 s on 8 vCPUs (Intel Xeon).", "search for the step's paths with the learned potential PET-MAD and D3(BJ) (114 atoms): 1,853 s on 16 vCPUs (AMD EPYC).", "r²SCAN+rVV10 relaxation in our DFT code, with the learned potential PET-MAD choosing the steps, 3 runs (112 to 114 atoms): 51 to 71 s each on 16 vCPUs (AMD EPYC, Intel Xeon).", "r²SCAN+rVV10 single point in our DFT code, with a search for lower electronic states, 7 runs (112 to 114 atoms): 64 to 227 s each on 16 vCPUs (AMD EPYC, Intel Xeon).", "r²SCAN+rVV10 search for saddles and their ends in our DFT code, with the learned potential PET-MAD choosing the steps (114 atoms): 345 s on 16 vCPUs (Intel Xeon).", "r²SCAN+rVV10 relaxation of a molecule in our DFT code, with the learned potential PET-MAD choosing the steps (2 atoms): 29 s on 8 vCPUs (Intel Xeon).", "r²SCAN+rVV10 single point of a molecule in our DFT code, with a search for lower electronic states (2 atoms): 20 s on 8 vCPUs (AMD EPYC 9755).", "rev-vdW-DF2 single point of a molecule in our DFT code, with a search for lower electronic states (2 atoms): 14 s on 8 vCPUs (AMD EPYC 9755).", "RPBE single point of a molecule in our DFT code, with a search for lower electronic states (2 atoms): 6 s on 8 vCPUs (AMD EPYC 9755).", "HSE06-D3(BJ) single point of a molecule in our DFT code, with a search for lower electronic states (2 atoms): 11 s on 8 vCPUs (AMD EPYC 9755).", "ωB97M-V single point of a molecule in our DFT code, with a search for lower electronic states (2 atoms): 44 s on 8 vCPUs (AMD EPYC 9755).", "rev-vdW-DF2 single point in our DFT code, with a search for lower electronic states (114 atoms): 98 s on 16 vCPUs (Intel Xeon).", "RPBE single point in our DFT code, with a search for lower electronic states (114 atoms): 123 s on 16 vCPUs (Intel Xeon).", "HSE06-D3(BJ) single point in our DFT code, with a search for lower electronic states (114 atoms): 336 s on 16 vCPUs (AMD EPYC).", "ωB97M-V single point in our DFT code, with a search for lower electronic states (114 atoms): 39 s on one H100.", "rev-vdW-DF2 single points on 3 structures in our DFT code, with a search for lower electronic states (114 atoms): 389 s on 16 vCPUs (Intel Xeon).", "RPBE single points on 3 structures in our DFT code, with a search for lower electronic states (114 atoms): 123 s on 16 vCPUs (AMD EPYC).", "HSE06-D3(BJ) single points on 3 structures in our DFT code, with a search for lower electronic states (114 atoms): 100 s on one H100.", "ωB97M-V single points on 3 structures in our DFT code, with a search for lower electronic states (114 atoms): 110 s on one H100.", "r²SCAN+rVV10 force constants by finite differences in our DFT code, 4 runs (112 to 114 atoms): 468 to 756 s each on 16 vCPUs (AMD EPYC, AMD EPYC 9755, Intel Xeon, Intel Xeon 6975P-C).", "r²SCAN+rVV10 force constants by finite differences in our DFT code (2 atoms): 27 s on 8 vCPUs (AMD EPYC)."]}